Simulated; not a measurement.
{"material": "a (110) superlattice of rutile TiO₂ and SiO₂, with 1 and 3 planes of cations in turn, stress-free", "wanted": "its permittivity, soft modes and gap, as a capacitor's dielectric", "series": ["a (110) superlattice of rutile TiO₂ and another oxide, with 1 and 3 planes of cations in turn, stress-free: that oxide changes", "a (110) superlattice of rutile TiO₂ and SiO₂, stress-free: the number of planes of each changes", "a (hkl) superlattice of rutile TiO₂ and SiO₂, with 1 and 3 planes of cations in turn, stress-free: the layers' plane changes"], "method": "Plane-wave PAW DFT in VASP 6.6.1 (a patched build, r10), at 0 K and without spin, in a neutral periodic cell, Ti₄Si₁₂O₃₂. It has a cutoff of 600 eV, mostly the GW potentials, a correction for Pulay stress, and 6 k-points, moved a quarter of a step off Γ. The learned potential PET-MAD searched for distortions from 34 shaken starts, and PBEsol relaxed its lowest 2 minima and went on from the lowest. Each functional relaxed the atoms and the lattice itself, and went on downhill wherever a vibration at Γ was unstable, alone or with a strain, whose stiffness was taken from the learned potential. So only distortions with this cell's period were tried. Force constants are by central differences: along all 141 directions in PBEsol, and along the soft and polar ones (13 in r²SCAN+rVV10 and 14 in the LDA) in the others, with PBEsol's between the rest. Optical permittivities and Born charges are by perturbation theory, which VASP doesn't have for meta-GGAs. So each permittivity that is labelled r²SCAN+rVV10 has that functional's structure and forces, but PBEsol's optical part and Born charges on that structure. For fields of 1 MV/cm, the atoms are relaxed at fixed strain under the field's forces on their zero-field Born charges, with the symmetry that the field leaves. Gaps are on a finer mesh through Γ. A hybrid's is for the r²SCAN+rVV10 structure, as PBEsol's gap there plus the hybrid's change from it on a coarse mesh. The dielectric-dependent hybrid is PBE0 with its share of exact exchange set to 1 over PBEsol's mean optical permittivity there.", "definitions": "Permittivities are relative and at fixed strain, for one domain with classical ions at 0 K, and have no part from moving walls, hopping defects or carriers. a, b and c are the conventional axes of the ideal rutile structure, as this cell deforms them. Where it shears them, values along a, b and c are along the three perpendicular directions that lie nearest to them. A mean is a third of the trace. A numerical range is for every force constant being 0.1 eV/Å² stiffer or softer, and a permittivity is given as over a value where a direction that carries a dipole is too flat to resolve. The permittivity between two fields is the change in electric displacement over the change in field, each applied to the relaxed cell. An axis's soft mode is the lowest transverse vibration that gives at least a tenth of the ions' permittivity along it, or else the one that gives most. Where several give about a tenth, a slight change in the forces can change which that is. A negative frequency is an imaginary one. A polar distortion is one that allows a polarisation which the ions on their ideal sites wouldn't, and may be only a dopant's off-centring. Shifts are from the nearest ideal sites, less the anions' mean shift. Their polarisation has no part from the electrons, and includes that of the atoms that move around a dopant or vacancy, which isn't ferroelectricity. Space groups hold within 0.012 Å, and coordinations are Hoppe's effective ones. A cell's framework is the bonds of the cations on Ti's sites, up to 1.3 times each one's mean length. The cell counts as its phase while it keeps most of the ideal framework's bonds, gains few others, and keeps roughly its shape, so it may be tilted, distorted, or rebuilt around a dopant.", "known_errors": ["Against measurements, where the first method is judged by marks that were set beforehand. In these checks alone, a cell with any polar distortion counts as having a 1/ε of 0, since none of the measured crystals is ferroelectric.", "1/ε of rutile, anatase, SnO₂ and GeO₂ at room temperature, in r²SCAN+rVV10, PBEsol and the LDA: 7 values are off by a mean 27%, 31% and 21%, or with signs −23%, −31% and −19% (mark 20%). That misses.", "1/ε of rutile, titanates and BaZrO₃ under 50 K, in r²SCAN+rVV10, PBEsol and the LDA: 6 values are off by a mean 32%, 49% and 31%, or with signs −27%, −49% and −2.7% (mark 20%). That misses.", "1/ε between undoped oxides or their axes, in r²SCAN+rVV10, PBEsol and the LDA: 20 changes are off by 23%, 24% and 26% of their mean size (mark 50%); the sign is right in 20, 20 and 20 of 20 (mark 80%). That passes. Scored again afterwards, with each polar cell's own permittivity: 20 changes are off by 24%, 26% and 26% of their mean size; the sign is right in 20, 19 and 20 of 20.", "SrTiO₃'s permittivity between ±1 MV/cm at room temperature, from a fit that is probably extrapolated, and which of two directions in rutile a field lowers more, in r²SCAN+rVV10, PBEsol and the LDA: 1 value is off by 39%, 54% and 17%, or with signs 39%, 54% and 17% (mark 30%); the sign is right in 1, 1 and 1 of 1 (mark 100%). That misses.", "Undoped oxides' soft modes at room temperature, in r²SCAN+rVV10, PBEsol and the LDA: 11 values are off by a mean 17%, 27% and 15%, or with signs −14%, −27% and −9% (mark 15%). That misses.", "Undoped oxides' lattice constants at room temperature, in r²SCAN+rVV10, PBEsol and the LDA: 12 values are off by a mean 0.2%, 0.3% and 1.2%, or with signs −0.2%, −0.3% and −1.2% (mark 0.5%). That passes.", "Undoped oxides' optical permittivity, which for the first method is PBEsol's on its structure, in r²SCAN+rVV10, PBEsol and the LDA: 7 values are off by a mean 15%, 16% and 15%, or with signs 15%, 16% and 15% (mark 10%). That misses.", "Undoped oxides' gaps, mostly optical ones, in HSE06, the dielectric-dependent hybrid, r²SCAN+rVV10, PBEsol and the LDA: 18 values are off by a mean 8%, 6%, 29%, 42% and 40%, or with signs −2.6%, 3.0%, −29%, −42% and −40% (mark 10%); 11 changes are off by 38%, 20%, 38%, 48% and 43% of their mean size (mark 50%); the sign is right in 10, 11, 10, 9 and 10 of 11 (mark 80%). That passes.", "No superlattice has a check against measurements.", "Undoped rutile TiO₂ is much too soft here. Its permittivity in r²SCAN+rVV10 is about 270 along a and 440 along c, against a measured 90 and 167 at room temperature, and 115 and 251 at 4 K (Samara and Peercy). So it probably turns polar too readily with strain or dopants. In PBEsol even the stress-free crystal distorts, by its vibration at (½, ½, ¼), which the real one doesn't.", "A ferroelectric cell's permittivity is that of one frozen domain. So a dopant or strain that makes it more polar can lower it here, and yet raise it at room temperature, by bringing the Curie point nearer. No such permittivity has a check against measurements.", "A finer k-mesh moved a soft mode's force constant by up to 0.1 eV/Å² in rutile, anatase and SrTiO₃, which is about 3% of a permittivity of 100, and 30% of one of 1,000. Equivalent axes can differ by as much. Four cases were repeated whole on finer meshes, which moved their gaps by under 1%.", "In the first 63 repeats in Quantum ESPRESSO, with other potentials, PBEsol's 1/ε differed by a median 3%. Soft crystals differed more: KTaO₃'s permittivity was about 330 here and 2,500 there, and BaO's 109 and 75.", "The learned potential slightly favours polar forms. Of the first 135 cells that were searched again from another seed, two ended lower, by 1 and 4 meV per formula unit. "], "doubts": ["Some of these results are doubtful; see the notes after them."], "static_permittivity_normal_to_the_layers": {"r²SCAN+rVV10": 16.5, "PBEsol": 17.2, "LDA": 16.2}, "static_permittivity_along_a_b_c": {"r²SCAN+rVV10": [18.3, 18.3, 19.0], "PBEsol": [18.7, 18.7, 18.6], "LDA": [17.4, 17.4, 20.7]}, "mean_static_permittivity": {"r²SCAN+rVV10": 18.5, "PBEsol": 18.7, "LDA": 18.5}, "principal_static_permittivities": {"r²SCAN+rVV10": [16.5, 19.0, 20.1], "PBEsol": [17.2, 18.6, 20.2], "LDA": [16.2, 18.7, 20.7]}, "optical_permittivity_along_a_b_c": {"PBEsol on the r²SCAN+rVV10 structure": [4.34, 4.34, 4.9], "PBEsol": [4.35, 4.35, 4.89], "LDA": [4.33, 4.33, 4.88]}, "normal to the layers": {"static_permittivity's_numerical_range": {"r²SCAN+rVV10": [16.3, 16.6], "PBEsol": [17.0, 17.4], "LDA": [16.0, 16.3]}, "permittivity_between_fields_of_±1_MV_per_cm": {"r²SCAN+rVV10": 16.4, "PBEsol": 17.2, "LDA": 16.2}, "polarisation_gained_in_each_field_uC_per_cm2": {"r²SCAN+rVV10": [1.37, 1.37], "PBEsol": [1.43, 1.43], "LDA": [1.34, 1.34]}, "energy_stored_in_each_field_J_per_cm3": {"r²SCAN+rVV10": [0.68, 0.68], "PBEsol": [0.72, 0.72], "LDA": [0.67, 0.67]}}, "soft_mode_along_a_b_c_per_cm": {"r²SCAN+rVV10": [352, 352, 140], "PBEsol": [343, 343, 405], "LDA": [381, 381, 62]}, "its_share_of_the_ions'_permittivity": {"r²SCAN+rVV10": [0.38, 0.38, 0.15], "PBEsol": [0.15, 0.15, 0.24], "LDA": [0.25, 0.25, 0.19]}, "the_cell's_lowest_and_highest_optical_vibration_per_cm": {"PBEsol": [12, 972]}, "gap_eV": {"r²SCAN+rVV10": 1.63, "PBEsol": 1.27, "LDA": 1.32, "HSE06": 2.86, "dielectric-dependent hybrid": 3.35}, "dielectric-dependent_hybrid's_share_of_exact_exchange": 0.221, "space_group": {"r²SCAN+rVV10": "Pmm2, with a polar distortion", "PBEsol": "Pmm2, with a polar distortion", "LDA": "Pmc2_1, with a polar distortion"}, "a_b_c_A": {"r²SCAN+rVV10": [4.304, 4.304, 2.734], "PBEsol": [4.322, 4.322, 2.74], "LDA": [4.284, 4.284, 2.728]}, "angles_deg": {"r²SCAN+rVV10": [90.0, 90.0, 90.1], "PBEsol": [90.0, 90.0, 90.0], "LDA": [90.0, 90.0, 90.0]}, "volume_per_formula_unit_A3": {"r²SCAN+rVV10": 25.32, "PBEsol": 25.59, "LDA": 25.04}, "mean_polar_shift_of_Ti_along_a_b_c_A": {"r²SCAN+rVV10": [0.0, 0.0, -0.065], "PBEsol": [0.0, 0.0, -0.071], "LDA": [0.0, 0.0, -0.062]}, "polarisation_of_the_ions'_shifts_by_formal_charges_uC_per_cm2": {"r²SCAN+rVV10": 5.4, "PBEsol": 5.9, "LDA": 5.5}, "saddles_that_it_left": {"LDA": ["Pmm2, with a vibration of 42i per cm, for a gain of 0.11 meV per formula unit"]}, "what_explains_them_in_r²SCAN+rVV10": {"by_element": {"Ti": {"mean_bond_A": 1.867, "shortest_bond_A": 1.818, "coordination": 5.6, "largest_shift_A": 0.17, "mean_PBEsol_born_charge_along_a_b_c_e": [4.74, 4.74, 6.8]}, "Si": {"mean_bond_A": 1.802, "shortest_bond_A": 1.774, "coordination": 5.9, "largest_shift_A": 0.11, "mean_PBEsol_born_charge_along_a_b_c_e": [4.15, 4.15, 4.12]}, "O": {"largest_shift_A": 0.17, "mean_PBEsol_born_charge_along_a_b_c_e": [-2.15, -2.15, -2.39]}}, "framework's_bonds": {"ideal": 96, "lost": 0, "new": 0}, "valence_edge": {"over_the_mean_potential_at_the_oxygen_cores_eV": 123.44, "elements'_shares": {"O": 1.0}}, "conduction_edge": {"over_the_mean_potential_at_the_oxygen_cores_eV": 125.07, "elements'_shares": {"Ti": 0.85, "O": 0.14}}}, "changes": {"from": "rutile TiO₂, stress-free", "1000 over the mean static permittivity": {"r²SCAN+rVV10": 50.8, "PBEsol": 51.5, "LDA": 49.9, "methods_agree_on_the_sign": "yes"}, "the gap, in eV": {"r²SCAN+rVV10": -0.58, "PBEsol": -0.6, "LDA": -0.52, "HSE06": -0.54, "dielectric-dependent hybrid": 0.35, "methods_agree_on_the_sign": "no"}}, "r²SCAN+rVV10_structure": {"cell_A": [[0.0, 0.0, 5.468], [4.308, -4.308, 0.0], [8.599, 8.599, 0.0]], "fractional_positions": {"Ti": "0.2206 0.5000 0.0000; 0.7206 0.5000 0.0000; 0.0084 0.0000 0.0000; 0.5084 0.0000 0.0000", "Si": "0.2511 0.0000 0.2587; 0.7511 0.0000 0.2587; 0.9990 0.5000 0.2588; 0.2499 0.5000 0.5000; 0.4990 0.5000 0.2588; 0.7499 0.5000 0.5000; 0.0001 0.0000 0.5000; 0.2511 0.0000 0.7413; 0.5001 0.0000 0.5000; 0.7511 0.0000 0.7413; 0.9990 0.5000 0.7412; 0.4990 0.5000 0.7412", "O": "0.9989 0.5000 0.1114; 0.2593 0.1996 0.0000; 0.2593 0.8004 0.0000; 0.4989 0.5000 0.1114; 0.7593 0.1996 0.0000; 0.7593 0.8004 0.0000; 0.0024 0.0000 0.1650; 0.0004 0.0000 0.3525; 0.2498 0.3073 0.2587; 0.5024 0.0000 0.1650; 0.5004 0.0000 0.3525; 0.7498 0.3073 0.2587; 0.2498 0.6927 0.2587; 0.7498 0.6927 0.2587; 0.9998 0.5000 0.4066; 0.9998 0.5000 0.5934; 0.2500 0.1927 0.5000; 0.2500 0.8073 0.5000; 0.4998 0.5000 0.4066; 0.4998 0.5000 0.5934; 0.7500 0.1927 0.5000; 0.7500 0.8073 0.5000; 0.0004 0.0000 0.6475; 0.0024 0.0000 0.8350; 0.2498 0.3073 0.7413; 0.5004 0.0000 0.6475; 0.5024 0.0000 0.8350; 0.7498 0.3073 0.7413; 0.2498 0.6927 0.7413; 0.7498 0.6927 0.7413; 0.9989 0.5000 0.8886; 0.4989 0.5000 0.8886"}}, "notes_on_the_results": {"doubts": ["In PBEsol a vibration is so flat that the space group, and the directions of any tilts or polarisation, aren't settled."]}, "run_times": ["a search with the learned potential PET-MAD (48 atoms): 219 s on 16 vCPUs (AMD EPYC).", "PBEsol relaxation in VASP, 3 runs (48 atoms): 114 to 390 s each on 32 vCPUs (AMD EPYC).", "PBEsol forces on displaced atoms in VASP, 4 runs (48 atoms): 664 to 996 s each on 32 vCPUs (AMD EPYC, Intel Xeon).", "r²SCAN+rVV10 relaxation in VASP (48 atoms): 685 s on 32 vCPUs (AMD EPYC).", "PBEsol permittivity and Born charges by perturbation theory in VASP, 2 runs (48 atoms): 736 to 901 s each on 32 vCPUs (AMD EPYC, Intel Xeon).", "r²SCAN+rVV10 forces on displaced atoms in VASP, 3 runs (48 atoms): 711 to 776 s each on 32 vCPUs (AMD EPYC, Intel Xeon).", "r²SCAN+rVV10 relaxation under constant forces in VASP (48 atoms): 656 s on 32 vCPUs (AMD EPYC).", "r²SCAN+rVV10 levels on a fine mesh in VASP (48 atoms): 356 s on 32 vCPUs (AMD EPYC).", "PBEsol relaxation under constant forces in VASP (48 atoms): 104 s on 32 vCPUs (Intel Xeon).", "PBEsol levels on a fine mesh in VASP, 2 runs (48 atoms): 291 to 310 s each on 32 vCPUs (Intel Xeon).", "LDA relaxation in VASP, 2 runs (48 atoms): 168 to 409 s each on 32 vCPUs (AMD EPYC, Intel Xeon).", "LDA forces on displaced atoms in VASP, 5 runs (48 atoms): 159 to 717 s each on 32 vCPUs (AMD EPYC).", "LDA permittivity and Born charges by perturbation theory in VASP (48 atoms): 580 s on 32 vCPUs (AMD EPYC).", "LDA relaxation under constant forces in VASP (48 atoms): 255 s on 32 vCPUs (AMD EPYC).", "LDA levels on a fine mesh in VASP (48 atoms): 169 s on 32 vCPUs (Intel Xeon).", "HSE06 single point in VASP (48 atoms): 693 s on 32 vCPUs (Intel Xeon).", "dielectric-dependent hybrid single point in VASP (48 atoms): 409 s on 32 vCPUs (Intel Xeon)."]}